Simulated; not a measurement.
{"formula": "MgCoNi", "space_group": "Amm2", "property": "magnetic moments under pressure", "method": {"name": "r²SCAN, from cells of slightly less and more volume with the shape and atoms relaxed, at 0 K", "program": "dft", "known_error": "In our tests of r²SCAN on three strongly magnetic metals, the net moment's fall with pressure was within 12% of the measured one in two of them, but three times too small in YFe₂, and in 29 crystals whose d ln m/d ln V was 1 or more, another meta-GGA found no magnetic order in half, and typically differed by a factor of two in the rest."}, "notes": ["The remaining notes are on the crystal's structure and ground state.", "r²SCAN puts the magnetic metals Cr, Fe and Co too low in energy beside many of their compounds, so one that has been made can seem unstable, most of all where that element is among its competing phases.", "r²SCAN can give a metal moments that are too large, or that the real one lacks, and can choose the wrong order."], "values": {"log_moment_slope_with_log_volume": 0.8, "hydrostatic_bulk_modulus_GPa": 126}, "structure": {"cell": {"a": 7.687, "b": 4.777, "c": 8.511}, "sites": [["Mg", "4c", 0.1888, 0, 0], ["Mg", "4c", 0.3156, 0, 0.3333], ["Co", "4c", 0.2465, 0, 0.6709], ["Co", "4d", 0, 0.2419, 0.2461], ["Ni", "2a", 0, 0, 0.491], ["Ni", "2b", 0.5, 0, 0.8375], ["Ni", "4e", 0.5, 0.2466, 0.0827]], "relaxed_in": "r²SCAN", "starting_structure": "a calculated one from the Materials Project"}, "ground_state": {"method": "r²SCAN", "program": "dft", "energy_above_hull_meV_per_atom": 27, "magnetic_order": "ferromagnetic"}, "notes_on_the_results": {"notes": ["With 2% less and more volume (steps of 0.02 in ln V), and the shape and atoms relaxed, in the same magnetic order, the pressure changes by +2.65 and −2.41 GPa, which is a bulk modulus of 126 GPa. Each 1% of volume changes a by 0.32%, b by 0.32% and c by 0.36%.", "The integral of the spin density's size, which is 0.88 μB per atom, changes by −1.63% when squeezed and by +1.58% when stretched, so d ln m/d ln V is 0.80. The net moment changes by −0.037 and +0.036 μB per formula unit."]}, "run_times": {"this_property": ["r²SCAN relaxation in a fixed cell, 6 runs (12 atoms, 648 k-points, spin-polarised): from 60 s (1 step) to 4.6 min (3 steps) on 16 vCPUs (Intel Xeon), summing to 15 min."]}}